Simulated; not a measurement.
{"material": "W(110) on Ti-ended Ti₂AlC(0001) (211 MAX structure)", "family": "metal films on conducting carbides and nitrides", "design": {"metal": "W(110)", "substrate": "Ti2AlC(0001):Ti"}, "interface": "W(110) on Ti-ended Ti₂AlC(0001) (211 MAX structure)", "metal_structure": "bcc", "model": "A clean film on a clean face, at 0 K. It is strained to a common cell with at least six of its atoms to a layer, and never to a smaller one or a multiple of that, even where the two lattices match, so it usually meets the face at many different sites. The work of adhesion is the work to part them, or twice the metal's surface energy if that is less. The contact angle follows from it by the Young–Dupré equation.", "method": "r²SCAN+rVV10 with PAW at 450 eV, in the DFT code. The learned potential PET-MAD searched for the face's reconstruction and the film's placing, and DFT relaxed the lowest that it found, with the ceramic's lower half held and the film's outer layers rigid. There is no dipole correction. Each material's crystal and surface energy, and an insulator's band edges, were calculated once beforehand, and aren't among this design's timed runs.", "check_against_measurements": {"summary": "The work of adhesion was compared with published wetting, mostly read at second hand (Samsonov 1980, Xiao 1996, Nicholas 1998, Frage 2002, and others). Nearly all is of liquid drops, whose works were divided by 0.78, the median ratio of the liquids' measured tensions to the calculated surface energies. Only six pairs on these crystals were scored, too few for a verdict. Changes between Ag, Cu, Co and Ni on TiN were 0.89 J/m² off, against 1.68 for predicting none. The one change of substrate was 2.7 J/m² off, against a single doubtful angle for Co on ZrN, so the least change is supported only for a change of metal. On TiN and TiC, Ag, Cu, Co and Sn came out 0.5 to 1.2 J/m² too high. Pairs that reacted in the laboratory or were disputed were left out, though some are allowed here, such as Co on TiC. The angle was not scored, and the height is unchecked. Those six are all on the rock salt structure. Two that were found later, Cu on Mo₂C and Ag on Ti₂SnC, were missed by 0.1 and 0.2 J/m². The second was calculated to wet fully, so its value is just twice silver's surface energy. The other structures are unchecked, as are films of Sb, Bi and compounds.", "properties": {"work of adhesion": {"bar": "missed, with an error in a change of 1.30 J/m² where at most 0.45 was allowed, on 4 independent changes where 8 were needed", "least_change_taken_as_resolved": "1.5 J/m²"}}}, "warnings": ["This face's ending names its highest atoms, or an ionic crystal's highest cation, which needn't make up its whole outer plane."], "work_of_adhesion_J_per_m2": 5.85, "work_to_part_J_per_m2": 5.85, "work_to_part_before_sides_relax_J_per_m2": 6.0, "work_to_part_by_PET_MAD_J_per_m2": 5.48, "given_back_as_sides_relax_J_per_m2": {"film": 0.05, "ceramic": 0.1}, "contact_angle_degrees": 60, "metal_surface_energy_J_per_m2": 3.91, "ceramic_surface_energy_mean_of_both_faces_J_per_m2": 2.33, "first_layer_above_highest_ceramic_atom_angstrom": 2.34, "first_layer_to_nearest_ceramic_atom": {"W–Al": {"least_angstrom": 7.11, "mean_angstrom": 7.12, "film_atoms": 9, "film_atoms_near_the_least": 9, "near_means_within_angstrom": 0.35}, "W–Ti": {"least_angstrom": 2.74, "mean_angstrom": 2.77, "film_atoms": 9, "film_atoms_near_the_least": 9, "near_means_within_angstrom": 0.35}, "W–C": {"least_angstrom": 3.6, "mean_angstrom": 3.7, "film_atoms": 9, "film_atoms_near_the_least": 9, "near_means_within_angstrom": 0.35}}, "in_the_top_angstrom_of_a_cell_of_the_bare_face": "1 Ti", "area_angstrom2": 64.4, "film_principal_strains": [0.0265, -0.0131], "angle_as_laid_between_film_shortest_in_plane_bond_and_face_shortest_repeat_degrees": 0.0, "k_mesh": [5, 2, 1], "crystals": ["Ti₂AlC is indexed in P63/mmc, with a = 3.049 Å, c = 13.687 Å, as DFT relaxed it. It started from the Materials Project's entry mp-12990, which PET-MAD relaxed first."], "structure_relaxed_by_PET_MAD": {"cell_angstrom": [[-4.574, 2.641, 0.0], [-6.099, -10.563, 0.0], [0.0, 0.0, 31.511]], "elements": ["Al", "Al", "Al", "Al", "Al", "Al", "Al", "Al", "Ti", "Ti", "Ti", "Ti", "Ti", "Ti", "Ti", "Ti", "C", "C", "C", "C", "C", "C", "C", "C", "Ti", "Ti", "Ti", "Ti", "Ti", "Ti", "Ti", "Ti", "Al", "Al", "Al", "Al", "Al", "Al", "Al", "Al", "Ti", "Ti", "Ti", "Ti", "Ti", "Ti", "Ti", "Ti", "C", "C", "C", "C", "C", "C", "C", "C", "Ti", "Ti", "Ti", "Ti", "Ti", "Ti", "Ti", "Ti", "W", "W", "W", "W", "W", "W", "W", "W", "W", "W", "W", "W", "W", "W", "W", "W", "W", "W", "W", "W", "W", "W", "W", "W", "W", "W", "W", "W", "W", "W", "W", "W", "W", "W", "W", "W"], "positions_angstrom": [[-7.624, -6.162, 5.5], [-6.099, -8.803, 5.5], [-6.099, -3.521, 5.5], [-4.574, -6.162, 5.5], [-4.574, -0.88, 5.5], [-3.05, -3.521, 5.5], [-3.05, 1.76, 5.5], [-1.525, -0.88, 5.5], [-6.099, -7.042, 7.73], [-9.149, -7.042, 7.73], [-4.575, -4.402, 7.73], [-7.624, -4.402, 7.73], [-3.05, -1.761, 7.73], [-6.099, -1.761, 7.73], [-1.525, 0.88, 7.73], [-4.575, 0.88, 7.73], [-4.574, -7.923, 8.892], [-7.624, -7.923, 8.892], [-3.05, -5.282, 8.892], [-6.099, -5.282, 8.892], [-1.525, -2.641, 8.892], [-4.574, -2.641, 8.892], [-0.0, -0.0, 8.892], [-3.05, -0.0, 8.892], [-7.624, -6.162, 10.03], [-6.099, -8.803, 10.03], [-6.099, -3.521, 10.03], [-4.574, -6.162, 10.03], [-4.574, -0.88, 10.03], [-3.049, -3.521, 10.03], [-3.049, 1.76, 10.03], [-1.525, -0.88, 10.03], [-6.088, -7.048, 12.302], [-9.144, -7.043, 12.306], [-4.57, -4.403, 12.303], [-7.612, -4.407, 12.302], [-3.061, -1.752, 12.31], [-6.104, -1.757, 12.306], [-1.531, 0.886, 12.31], [-4.586, 0.89, 12.312], [-7.587, -6.182, 14.594], [-6.082, -8.811, 14.596], [-6.086, -3.531, 14.591], [-4.541, -6.181, 14.592], [-4.604, -0.865, 14.595], [-3.062, -3.518, 14.593], [-9.162, -8.793, 14.599], [-1.555, -0.863, 14.597], [-4.521, -7.946, 15.715], [-7.593, -7.934, 15.724], [-3.034, -5.294, 15.717], [-6.054, -5.306, 15.717], [-1.572, -2.622, 15.728], [-4.595, -2.636, 15.72], [-0.013, 0.01, 15.735], [-3.096, 0.022, 15.735], [-6.004, -7.078, 16.914], [-9.096, -7.063, 16.906], [-4.544, -4.41, 16.923], [-7.542, -4.427, 16.92], [-3.133, -1.736, 16.928], [-6.132, -1.75, 16.925], [-1.558, 0.88, 16.906], [-4.664, 0.903, 16.924], [-5.4, -3.12, 19.294], [-2.639, -3.151, 19.302], [-4.476, -0.534, 19.323], [-6.314, -5.707, 19.326], [-3.584, -5.73, 19.302], [-7.102, -8.372, 19.343], [-9.01, -5.702, 19.35], [-7.866, -11.096, 19.337], [-9.758, -8.418, 19.331], [-6.321, -1.804, 21.536], [-3.605, -1.81, 21.543], [-0.891, -1.807, 21.55], [-7.178, -4.43, 21.544], [-4.464, -4.437, 21.535], [-8.028, -7.076, 21.563], [-5.319, -7.071, 21.554], [-8.857, -9.726, 21.559], [-6.156, -9.722, 21.566], [-5.394, -3.122, 23.775], [-2.683, -3.122, 23.775], [-4.547, -0.481, 23.775], [-6.241, -5.762, 23.775], [-3.53, -5.762, 23.775], [-7.088, -8.403, 23.775], [-8.951, -5.762, 23.775], [-7.935, -11.044, 23.775], [-9.798, -8.403, 23.775], [-6.325, -1.801, 26.011], [-3.615, -1.801, 26.011], [-0.904, -1.801, 26.011], [-7.172, -4.442, 26.011], [-4.462, -4.442, 26.011], [-8.02, -7.083, 26.011], [-5.309, -7.083, 26.011], [-8.867, -9.724, 26.011], [-6.156, -9.724, 26.011]]}, "structure_relaxed_by_DFT": {"cell_angstrom": [[-4.574, 2.641, 0.0], [-6.099, -10.563, 0.0], [0.0, 0.0, 31.511]], "elements": ["Al", "Al", "Al", "Al", "Al", "Al", "Al", "Al", "Ti", "Ti", "Ti", "Ti", "Ti", "Ti", "Ti", "Ti", "C", "C", "C", "C", "C", "C", "C", "C", "Ti", "Ti", "Ti", "Ti", "Ti", "Ti", "Ti", "Ti", "Al", "Al", "Al", "Al", "Al", "Al", "Al", "Al", "Ti", "Ti", "Ti", "Ti", "Ti", "Ti", "Ti", "Ti", "C", "C", "C", "C", "C", "C", "C", "C", "Ti", "Ti", "Ti", "Ti", "Ti", "Ti", "Ti", "Ti", "W", "W", "W", "W", "W", "W", "W", "W", "W", "W", "W", "W", "W", "W", "W", "W", "W", "W", "W", "W", "W", "W", "W", "W", "W", "W", "W", "W", "W", "W", "W", "W", "W", "W", "W", "W"], "positions_angstrom": [[-7.624, -6.162, 5.5], [-6.099, -8.803, 5.5], [-6.099, -3.521, 5.5], [-4.574, -6.162, 5.5], [-4.574, -0.88, 5.5], [-3.05, -3.521, 5.5], [-3.05, 1.76, 5.5], [-1.525, -0.88, 5.5], [-6.099, -7.042, 7.73], [-9.149, -7.042, 7.73], [-4.575, -4.402, 7.73], [-7.624, -4.402, 7.73], [-3.05, -1.761, 7.73], [-6.099, -1.761, 7.73], [-1.525, 0.88, 7.73], [-4.575, 0.88, 7.73], [-4.574, -7.923, 8.892], [-7.624, -7.923, 8.892], [-3.05, -5.282, 8.892], [-6.099, -5.282, 8.892], [-1.525, -2.641, 8.892], [-4.574, -2.641, 8.892], [-0.0, -0.0, 8.892], [-3.05, -0.0, 8.892], [-7.624, -6.162, 10.03], [-6.099, -8.803, 10.03], [-6.099, -3.521, 10.03], [-4.574, -6.162, 10.03], [-4.574, -0.88, 10.03], [-3.049, -3.521, 10.03], [-3.049, 1.76, 10.03], [-1.525, -0.88, 10.03], [-6.086, -7.05, 12.31], [-9.14, -7.043, 12.315], [-4.571, -4.409, 12.306], [-7.614, -4.412, 12.307], [-3.06, -1.752, 12.312], [-6.104, -1.759, 12.308], [-1.526, 0.888, 12.318], [-4.583, 0.891, 12.316], [-7.583, -6.18, 14.598], [-6.076, -8.81, 14.602], [-6.085, -3.531, 14.585], [-4.538, -6.181, 14.591], [-4.602, -0.87, 14.59], [-3.06, -3.52, 14.584], [-9.156, -8.798, 14.606], [-1.552, -0.868, 14.6], [-4.515, -7.946, 15.724], [-7.584, -7.939, 15.734], [-3.03, -5.289, 15.708], [-6.05, -5.3, 15.712], [-1.571, -2.626, 15.717], [-4.593, -2.635, 15.71], [-0.007, 0.001, 15.734], [-3.093, 0.014, 15.727], [-5.999, -7.073, 16.926], [-9.098, -7.074, 16.92], [-4.544, -4.407, 16.933], [-7.537, -4.42, 16.932], [-3.14, -1.746, 16.942], [-6.137, -1.754, 16.937], [-1.556, 0.864, 16.927], [-4.669, 0.887, 16.941], [-5.4, -3.118, 19.264], [-2.654, -3.153, 19.273], [-4.501, -0.534, 19.29], [-6.295, -5.702, 19.285], [-3.571, -5.724, 19.268], [-7.094, -8.376, 19.292], [-8.991, -5.705, 19.299], [-7.894, -11.094, 19.295], [-9.778, -8.417, 19.285], [-6.322, -1.8, 21.49], [-3.607, -1.804, 21.494], [-0.891, -1.801, 21.497], [-7.176, -4.427, 21.489], [-4.461, -4.434, 21.487], [-8.034, -7.071, 21.503], [-5.32, -7.068, 21.494], [-8.856, -9.72, 21.506], [-6.159, -9.715, 21.511], [-5.393, -3.115, 23.723], [-2.682, -3.115, 23.723], [-4.546, -0.474, 23.723], [-6.24, -5.756, 23.723], [-3.53, -5.756, 23.723], [-7.087, -8.396, 23.723], [-8.951, -5.756, 23.723], [-7.934, -11.037, 23.723], [-9.798, -8.396, 23.723], [-6.325, -1.794, 25.958], [-3.614, -1.794, 25.958], [-0.904, -1.794, 25.958], [-7.172, -4.435, 25.958], [-4.461, -4.435, 25.958], [-8.019, -7.076, 25.958], [-5.308, -7.076, 25.958], [-8.866, -9.717, 25.958], [-6.156, -9.717, 25.958]]}, "notes_on_the_results": {"warnings": ["The ceramic itself would cleave for less than the work of adhesion, at 4.66 J/m²."]}, "run_times": ["search of a film's placings with PET-MAD (100 atoms): 44 s on 16 vCPUs (AMD EPYC).", "r²SCAN+rVV10 relaxation of a slab, 5 runs (36 to 100 atoms): 22 to 153 s each on 16 vCPUs (AMD EPYC, Intel Xeon)."]}